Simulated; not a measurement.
{"formula": "Sr2MgWO6", "space_group": "I4/m", "property": "large polarons", "method": {"name": "r²SCAN, by Fröhlich's model and Feynman's solution of it, from the band masses, the Born charges and the vibrations at Γ", "program": "dft", "known_error": "In our tests on six simple semiconductors and halides, the electrons' coupling lay within 20% of the value that follows from measurements in five (listed by Devreese, arXiv:cond-mat/0004497) and was half of it in CuCl (whose measured phonon we took from memory), and holes, edges of d or f bands and compounds of Pb, Bi or Po weren't tested."}, "notes": ["Spin–orbit coupling is left out. Where the edge is made of the p, d or f levels of W, it can change a mass severalfold, and the other values change with the mass.", "Masses are in electron masses, at the polar phonons' energy from each band edge, and α is the Fröhlich coupling. The model leaves out short-range forces, which can trap a carrier whatever its α.", "Here k is in the reciprocal vectors of the cell that is given.", "The remaining notes are on the crystal's structure and ground state.", "In a wide-gap oxide of Ti, V, Nb, Ta, Mo or W, the gap in r²SCAN is typically 0 to 15% below the measured edge of absorption, by our tests."], "caution": "Some of these results are doubtful; see the notes after them.", "values": {"electron_frohlich_coupling": 3.59, "electron_polaron_binding_meV": 256, "electron_polaron_mass_m_e": 3.8, "hole_frohlich_coupling": null, "hole_polaron_binding_meV": null, "hole_polaron_mass_m_e": null, "mean_longitudinal_polar_phonon_meV": 68}, "structure": {"cell": {"a": 5.57, "c": 7.971}, "sites": [["Sr", "4d", 0, 0.5, 0.25], ["Mg", "2a", 0, 0, 0], ["W", "2b", 0, 0, 0.5], ["O", "4e", 0, 0, 0.259], ["O", "8h", 0.2237, 0.2946, 0]], "relaxed_in": "r²SCAN", "starting_structure": "a calculated one from the Materials Project"}, "ground_state": {"method": "r²SCAN", "program": "dft", "energy_above_hull_meV_per_atom": 0, "magnetic_order": "none"}, "notes_on_the_results": {"notes": ["ε∞ is 4.05 and ε₀ is 20.9, and 1/ε∞ − 1/ε₀, as a mean over directions, is 0.199. The longitudinal polar modes that screen most lie between 44 and 95 meV.", "Electrons, at the zone-boundary point k = (0.5, 0.5, 0): the conductivity mass is 1.3, and α uses ⟨√m⟩² = 1.5. Summed over the polar modes, α is 3.59, and with a mean phonon of 68 meV the length √(ħ/2mω) is 6.1 Å. The polaron is bound by 256 meV, and its mass is 3.8. With the band's anisotropy, the coupling is taken to add to the polaron's mass as α = 4.39 would in a round band. By direction and band, the masses run from about 0.85 to 6.9 or more, so one mass stands for them only roughly. Another valley, 0.07 eV further from the gap, is left out.", "Holes, at a point near k = (0.17, 0.17, 0): the conductivity mass is 2.3, and α uses ⟨√m⟩² = 3.0. Summed over the polar modes, α is 5.01, and with a mean phonon of 68 meV the length √(ħ/2mω) is 4.3 Å. The polaron is bound by 366 meV, and its mass is 53. With the band's anisotropy, the coupling is taken to add to the polaron's mass as α = 7.61 would in a round band. By direction and band, the masses run from about 1.2 to 23 or more, so one mass stands for them only roughly. The polaron's mass is unsure, since at so strong a coupling it rises steeply with any error in α, and the carrier may trap itself. None of these numbers for the holes counts as a value, since in r²SCAN another valley, or a flat stretch of the band, lies within 0.05 eV of their edge, and the model leaves that out.", "The lowest vibration at Γ, at 27 cm⁻¹, is too near zero to tell whether the crystal would distort."]}, "run_times": {"this_property": ["r²SCAN DFPT Γ-point phonons, permittivity and Born charges with their ground state (10 atoms, 4×4×4 k-mesh, 4×4×4 k-mesh for the field's response in a reduced basis): 64 s on 16 vCPUs (AMD EPYC).", "r²SCAN single point with band energies, 8 runs (10 atoms, 4×4×4 k-mesh): from 3 s (bands at 1 k-point) to 6 s (bands at 21 k-points) on 4 vCPUs, summing to 34 s.", "r²SCAN single point with band energies (10 atoms, 4×4×4 k-mesh, bands at 197 k-points): 6 s on 16 vCPUs (Intel Xeon).", "Together these used 21 vCPU-minutes."]}}